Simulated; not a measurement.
{"formula": "AuGaS2", "space_group": "Cc", "property": "refractive index and optical absorption", "method": {"name": "r²SCAN by independent particles, moved to HSE06's gap, without excitons, local fields, phonons or spin–orbit coupling", "program": "dft", "known_error": "In our tests on 54 crystals with direct gaps over 1.2 eV, it missed the refractive index measured below the gap by 3% on average, while Abbe numbers were about a quarter too high, and absorption near the edge was often only half the measured."}, "notes": ["If p, d or f levels of Au form a band edge, spin–orbit coupling mixes them, which can brighten a weak or forbidden transition, though not one that parity forbids, and can shrink the spread between polarisations.", "The onsets share the error of HSE06's gap. In our tests on 150 semiconductors to which it gave 1 to 4 eV, HSE06 missed the measured gap by 0.3 eV on average, and was up to about 1 eV too narrow in ionic ones.", "Coordinates of k are in the reciprocal axes of the conventional cell.", "The remaining notes are on the crystal's structure and ground state.", "The gap in r²SCAN is typically 20 to 30% too narrow, by our tests.", "With spin–orbit coupling a gap in r²SCAN is usually too narrow, so it needn't be nearer the real one than the gap without."], "caution": "Some of these results are doubtful; see the notes after them.", "structure": {"cell": {"a": 8.648, "b": 8.611, "c": 6.265, "beta": 131.18}, "sites": [["Au", "4a", 0, 0.0125, 0], ["Ga", "4a", 0.0865, 0.3797, 0.4597], ["S", "4a", 0.1691, 0.38, 0.1793], ["S", "4a", 0.2568, 0.1706, 0.7707]], "relaxed_in": "r²SCAN", "starting_structure": "a calculated one from the Alexandria database"}, "values": {"refractive_index_at_long_wavelengths": 2.6, "electronic_permittivity": 6.76, "refractive_index_at_589_nm": 2.79, "refractive_index_at_589_nm_by_polarisation": {"along b": 2.74, "at 20° from c": 2.76, "at 21° from a": 2.86}, "birefringence_at_long_wavelengths": 0.133, "birefringence_at_589_nm": 0.111, "abbe_number": null, "onset_of_direct_absorption_at_1_per_μm_eV": 2.83, "onset_above_band_gap_eV": 0.69, "onset_of_direct_absorption_at_10_per_μm_eV": 3.28, "direct_absorption_at_589_nm_per_μm": 0, "efficiency_of_an_ideal_solar_cell_0.5_μm_thick_by_direct_absorption_percent": 5.3}, "ground_state": {"method": "r²SCAN", "program": "dft", "energy_above_hull_meV_per_atom": 34, "magnetic_order": "none"}, "notes_on_the_results": {"notes": ["Every transition is moved up by 0.59 eV, which makes the least direct gap 2.68 eV, as in HSE06. The band gap in HSE06 is 2.14 eV, and without phonons nothing is absorbed between the two.", "The transition across r²SCAN's least direct gap, at the zone-boundary point k = (0, 1, 0), is weak: its Kane energy 2|p|²/m is 0.46 eV, as a mean over polarisations. The first transition at that point whose mean Kane energy is 1 eV or more lies 0.13 eV higher.", "Some polarisation reaches 1 per μm at 2.75 eV, and at 3.13 eV all of them do, a spread of 0.39 eV. The first polarisation lies at 6° from c and the last perpendicular to the bc plane, 86° apart.", "Up to 10 eV, the mean ε₂, smoothed, has peaks of 11 at 4.7 eV and 10 at 5.5 eV.", "The mean index rises by 0.1760 from 656 to 486 nm, for an Abbe number of 10.2, which doesn't count, since the crystal absorbs at or near those wavelengths.", "Sunlight (AM1.5G) offers 11.7 mA/cm² above the band gap of 2.14 eV, of which a film 500 nm thick on a mirror, with no reflection at its front, absorbs 3.2 by direct transitions. With only the radiative loss of a perfect absorber with that gap, a film's efficiency would be 5.3%. With so indirect a gap a real film also absorbs with a phonon's help, as silicon does, and could be far more efficient.", "Spin–orbit coupling, which is left out, narrows the least direct gap by 0.14 eV, and may move the onsets by as much.", "The remaining notes are on the crystal's structure and ground state.", "Learned potentials relaxed some other structures of this formula and put them higher, and DFT didn't calculate them, so one may still be lower."]}, "run_times": {"this_property": ["HSE06 single point with band energies (8 atoms, 60 k-points, bands at 4 k-points): 29 s on 16 vCPUs (AMD EPYC).", "r²SCAN single point with independent-particle optics, 2 runs (8 atoms, 5×5×5 k-mesh): 21 s (1 k-point for the optics, 14 empty bands) and 3.4 min (34 empty bands) on 4 vCPUs (AMD EPYC).", "Together these used 23 vCPU-minutes."]}}